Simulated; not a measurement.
{"formula": "Zr5C4N", "space_group": "R-3m", "property": "orbital make-up of the electronic states", "method": {"name": "r²SCAN, with Löwdin's projections of the states", "program": "our DFT code", "known_error": "In our tests on 61 crystals, our DFT code and VASP agreed within 0.05 eV on a centre and 1 point on a share nine times in ten, but another choice of orbitals often changes a share by 10 to 60% of itself, and typically moves a centre by 0.1 eV, or by 0.3 for an early metal's d and 0.7 for a metal's p."}, "notes": ["Our DFT code projects the states on free atoms' orbitals, made orthogonal by Löwdin's method, and our own script averages over energy, so counts and shares are approximate.", "A shell's centre is the mean energy of the middle 80% of its filled states, over all its element's atoms, and its marks are the means around their 10% and 90% points. Its count includes its share of the bonds, so a formally empty shell has one too.", "What a shell has below the lowest energy that is counted, as in the 2s bands of N, O and F, is left out, so its count can be short.", "Energies are from the Fermi level, and states are counted down to −12 eV. A shell may have gaps between its marks, so its centre is a mean and needn't be a level. Weight in a distant band can pull a mark far out, and the centre too.", "Densities of states are of both spins, and are converged to about 5%, except beside narrow peaks and in dips. Those at the Fermi level are averaged over about 0.1 eV, so beside a steep edge they take in its tail.", "The rest of the states lies in shells that aren't named, such as most elements' outer s, or in no orbital, as between the atoms. Most metals' empty p shells aren't projected on, so their neighbours' counts and shares take in part of that weight."], "structure": {"cell": {"a": 3.319, "c": 40.554}, "sites": [["Zr", "3a", 0, 0, 0], ["Zr", "6c", 0, 0, 0.2007], ["Zr", "6c", 0, 0, 0.3996], ["C", "6c", 0, 0, 0.1017], ["C", "6c", 0, 0, 0.2995], ["N", "3b", 0, 0, 0.5]], "relaxed_in": "r²SCAN", "starting_structure": "a calculated one, made by putting other elements into a structure from the Materials Project or the Crystallography Open Database and relaxing it with the learned potential PET-OMat"}, "values": {"filled_shells": {"Zr 4d": {"electrons_per_atom": 2.7, "centre_eV": -3.69, "lower_mark_eV": -9.0, "upper_mark_eV": -1.7}, "C 2p": {"electrons_per_atom": 3.3, "centre_eV": -3.01, "lower_mark_eV": -4.6, "upper_mark_eV": -1.6}, "N 2p": {"electrons_per_atom": 4.2, "centre_eV": -4.59, "lower_mark_eV": -5.8, "upper_mark_eV": -2.5}}, "states_at_the_fermi_level_per_eV_per_atom": 0.16, "mean_states_per_eV_per_atom_in_ranges_from_the_fermi_level": {"−1.5 to 0 eV": 0.14, "−0.3 to 0 eV": 0.11, "0 to 0.3 eV": 0.21, "0 to 1.5 eV": 0.28}, "shares_at_the_fermi_level_percent": {"Zr 4d": 57, "C 2p": 35, "N 2p": 4, "the rest": 4}, "states_at_the_fermi_level_per_eV_per_atom_of_its_element": {"Zr 4d": 0.18, "C 2p": 0.14, "N 2p": 0.068}}, "ground_state": {"method": "r²SCAN", "program": "our DFT code", "energy_above_hull_meV_per_atom": 10, "magnetic_order": "none"}, "notes_on_the_results": {"notes": ["Within 1.5 eV of the Fermi level the density of states, per eV and atom and averaged over about 0.1 eV, is highest (0.36) at the upper end of that range. Within 1.5 eV of the Fermi level it is lowest (0.10) at −1.05 eV.", "The remaining notes are on the crystal's structure and ground state.", "Another structure of this formula, one from Alexandria in space group Immm, lies 10 meV per atom below the crystal."]}, "run_times": {"this_property": ["Our DFT code, r²SCAN single point with density of states (10 atoms, 12×12×12 k-mesh, 23×23×23 k-mesh for the density of states): 45 s on 16 vCPUs (AMD EPYC)."]}}